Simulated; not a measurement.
{"formula": "YMgAg", "space_group": "P-62m", "property": "dilute substitutional solute", "of": {"solute": "Si"}, "method": {"name": "r²SCAN supercell, relaxed in a fixed cell and corrected for its strain", "program": "dft", "known_error": "In pure non-magnetic metals, plain r²SCAN missed 22 measured heats of solution by 0.13 eV on average and up to 0.5, 32 changes of volume by 0.6 Å³ and up to 3.8, with transition metals' the worst, and 18 bindings with a vacancy by 0.07 eV and up to 0.2, and all three heats at saturation were 0.3 to 0.7 eV too high; no compound was checked."}, "notes": ["One atom of Si took the place of one of Ag or Mg or Y in a supercell of 54 atoms that repeats every 11.3 Å, and the atoms were relaxed in the fixed cell. Each of four unlike sites was calculated.", "An element's sites are numbered in the order in which the structure lists them."], "structure": {"cell": {"a": 7.633, "c": 4.187}, "sites": [["Y", "3f", 0.4136, 0, 0], ["Mg", "3g", 0.7563, 0, 0.5], ["Ag", "1a", 0, 0, 0], ["Ag", "2d", "1/3", "2/3", 0.5]], "relaxed_in": "r²SCAN", "starting_structure": "a measured one from the Crystallography Open Database"}, "values": {"replaces": "Ag", "site": ["Ag", "2d", "1/3", "2/3", 0.5], "heat_of_solution_from_its_element_eV": -1.82, "chemical_potential_of_the_replaced_atom_for_that_heat_from_its_element_eV": -0.63, "heat_of_solution_at_saturation_eV": -0.06, "change_of_volume_Å3_per_solute_atom": -6.9}, "ground_state": {"method": "r²SCAN", "program": "dft", "energy_above_hull_meV_per_atom": 0, "magnetic_order": "none"}, "notes_on_the_results": {"notes": ["Its heat of solution on Ag2 is −1.82 eV, counted from Si (space group Fd-3m), so dissolving it gives off heat. That is for the growth of the host that favours the solute most, with a chemical potential, counted from the element at 0 K, of −0.63 eV for Ag, in equilibrium with solid YMg from the Materials Project. The heat would be −1.20 eV on Ag1, −0.58 eV on Mg and 1.45 eV on Y, in the growth that favours each. So those differences needn't be site preferences. The Si prefers the site of Ag2 to that of Mg by 1.24 eV where the host is grown poorest in Ag, the site of Ag2 to that of Mg by 1.26 eV where it is poorest in Mg, and the site of Ag2 to that of Mg by 1.03 eV where it is poorest in Y. At saturation the heat on Ag2 is −0.06 eV, with chemical potentials, counted from the elements at 0 K, of −1.51 eV for Si and −0.38 eV for Ag, in equilibrium with solid Y₂MgSi₂ from the Materials Project and solid Y₅Mg₁₃Ag₅ (structure by analogy). That heat depends on how stable solid Y₅Mg₁₃Ag₅ really is, for which only a predicted structure was used. With little or no cost even then, it may dissolve far beyond the dilute limit, or form a compound that isn't listed.", "With the Si on Ag2, relaxing moves the nearest atoms: 3 Mg by 0.06 Å inwards; 6 Y by 0.03 Å inwards. The Si stays on the site, and as nearest neighbours has 3 Mg at 2.88 Å and 6 Y at 3.08 Å. By the cell's stress and the host's bulk modulus, each atom of Si would shrink the crystal by 6.9 Å³, or 29% of a mean atom's volume. This state has no moments, and no run started with one on the solute.", "On Ag1 the Si would change the volume by −4.1 Å³, and has 6 Mg at 2.78 Å and 3 Y at 3.11 Å. On Mg it would change the volume by −12.1 Å³, and has 4 Ag at 2.72 to 2.91 Å, 2 Y at 3.22 Å and 2 Mg at 3.25 Å. On Y it would change the volume by −11.7 Å³, ends 0.75 Å off the site, and has 3 Ag at 2.68 to 2.78 Å and 3 Mg at 2.91 to 3.05 Å.", "No site between the atoms was calculated. Each cell was relaxed again after the Si had been pushed 0.3 Å off its place, so that no symmetry could hold it. That gained no more than 0.02 eV. A lower form may still have been missed. Zero-point motion and the entropy of vibrations are left out."]}, "run_times": {"this_property": ["Choice of a supercell: 4 s on 16 vCPUs (AMD EPYC).", "r²SCAN single point, 3 runs (9 atoms, 750 k-points): 35 to 39 s each on 4 vCPUs (AMD EPYC), summing to 1.8 min.", "r²SCAN single point, 8 runs (54 atoms): from 79 s (5×5×5 k-mesh) to 4.1 min (3×3×3 k-mesh, spin-polarised) on 16 vCPUs (AMD EPYC), summing to 20 min.", "r²SCAN relaxation in a fixed cell, 12 runs (54 atoms, 3×3×3 k-mesh): from 40 s (4 steps) to 2.6 min (9 steps) on 16 vCPUs (AMD EPYC), summing to 16 min.", "Together these used 9.6 vCPU-hours.", "Its runs, timed or not, include those on the perfect crystal, but not any shared ones behind its elements' energies and its competing phases."]}}